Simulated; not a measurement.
{"formula": "Zr5SnSb2", "space_group": "I4/mcm", "property": "electric field gradients and quadrupole couplings", "method": {"name": "r²SCAN", "program": "dft", "known_error": "In our tests on 74 crystals, 83 quadrupole couplings of various elements lay typically 10% from the measured ones, and within 25% four times in five, though small ones can be far off."}, "notes": ["The gradients are for atoms at rest. Vzz is the tensor's principal value of largest size. A coupling is the size of eQVzz/h, for the isotope's tabulated quadrupole moment Q (Stone, IAEA, INDC(NDS)-0833, 2021). A site's number counts its element's sites in the structure's order.", "Spin–orbit coupling is left out, which can move the gradients at and beside Sn and Sb. In our tests it moved some heavy elements' by next to nothing, and Bi's in Bi₂Se₃ by over half."], "caution": "Some of these results are doubtful; see the notes after them.", "values": {"sites": {"Zr1": {"Vzz_1e21_V_per_m2": 1.09, "asymmetry": 0.0, "isotope": "91Zr", "quadrupole_coupling_size_MHz": 4.66, "highest_NQR_line_MHz": 1.4}, "Zr2": {"Vzz_1e21_V_per_m2": -3.0, "asymmetry": 0.36, "isotope": "91Zr", "quadrupole_coupling_size_MHz": 12.8, "highest_NQR_line_MHz": 3.74}, "Sn": {"Vzz_1e21_V_per_m2": 14.4, "asymmetry": 0.0}, "Sb": {"Vzz_1e21_V_per_m2": 13.2, "asymmetry": 0.68, "Vzz_axis": "along c", "isotope": "121Sb", "quadrupole_coupling_size_MHz": 173, "highest_NQR_line_MHz": 48.3}}}, "structure": {"cell": {"a": 11.213, "c": 5.675}, "sites": [["Zr", "4b", 0, 0.5, 0.25], ["Zr", "16k", 0.0771, 0.2216, 0], ["Sn", "4a", 0, 0, 0.25], ["Sb", "8h", 0.1634, 0.6634, 0]], "relaxed_in": "r²SCAN", "starting_structure": "a guess, made by putting other elements into another crystal's structure, and relaxing or resizing it with learned potentials"}, "ground_state": {"method": "r²SCAN", "program": "dft", "energy_above_hull_meV_per_atom": 17, "magnetic_order": "none"}, "notes_on_the_results": {"notes": ["By Löwdin's projections, Sb's p orbital along the axis of Vzz holds 1.20 electrons, and the two across it 1.26 each on average. These counts move charge from anions to cations, so they compare only between sites with like neighbours, and to about 0.03 electron. In our tests an imbalance of under 0.2 electron followed the gradient poorly.", "At Zr1, Zr2 and Sn, a coarser mesh of k-points may change the gradient by up to a quarter, or by 0.04 × 10²¹ V/m² where it is small."]}, "run_times": {"this_property": ["r²SCAN single point with electric field gradients, 2 runs (16 atoms): 15 s (648 k-points) and 19 s (320 k-points) on 16 vCPUs.", "r²SCAN single point (16 atoms, 320 k-points): 12 s on 16 vCPUs (AMD EPYC).", "Together these used 12 vCPU-minutes."]}}